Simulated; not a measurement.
{"formula": "AlVO4", "space_group": "I-4", "property": "second-order optical susceptibility", "method": {"name": "r²SCAN perturbation theory to third order, for the electrons at low frequency with the ions held", "program": "The DFT code, with our own scripts for the figures over directions", "known_error": "In our tests on 17 crystals with gaps over 1.5 eV in r²SCAN, a main entry was typically 15% from the one measured with infrared light and at worst 3 times it, in NaNO₂, and small entries were far rougher."}, "notes": ["The response has local fields but no excitons, and keeps r²SCAN's own gap, which is about 3.9 eV on its k-mesh, though a mesh can miss the band edges.", "d is half of χ⁽²⁾, in Voigt's notation with x, y and z along a, b and c. Symmetry, and Kleinman's at low frequency, gives the entries that aren't listed, and all change sign in the inverted crystal.", "A powder's d is Kurtz and Perry's root mean square over orientations, which ignores phase matching. The largest d is a size, without its sign.", "Miller's ratio is the powder's d over the cube of the mean linear susceptibility.", "The remaining notes are on the crystal's structure and ground state.", "In our tests on thirteen oxides of pentavalent V, the gap in r²SCAN was from 13% narrower than the measured one to 30% wider, and more often wider."], "caution": "The crystal's structure or ground state is in some doubt; see the notes after the results.", "structure": {"cell": {"a": 5.547, "c": 7.937}, "sites": [["Al", "2a", 0, 0, 0], ["V", "2c", 0, 0.5, 0.25], ["O", "8g", 0.0438, 0.2536, 0.1267]], "relaxed_in": "r²SCAN", "starting_structure": "a calculated one from the Open Quantum Materials Database"}, "values": {"powder_d_pm_per_V": 2.39, "largest_d_with_pump_and_harmonic_polarised_alike_pm_per_V": 3.27, "light_polarised_for_that_d": "at θ = 55° from z and φ = 8° from x", "d_pm_per_V": {"d31": 2.72, "d14": 0.78}, "refractive_indices_for_light_polarised": {"across c": 1.572, "along c": 1.574}, "miller_ratio_pm_per_V": 0.748}, "ground_state": {"method": "r²SCAN", "program": "dft", "energy_above_hull_meV_per_atom": 40, "magnetic_order": "none"}, "notes_on_the_results": {"notes": ["The remaining notes are on the crystal's structure and ground state.", "The crystal's relaxation moved far from the starting structure.", "The crystal lies 40 meV per atom above another structure of this formula, one from the Materials Project in space group P-1."]}, "run_times": {"this_property": ["r²SCAN DFPT Raman tensors and χ⁽²⁾ with their ground state (6 atoms, 3×3×3 k-mesh, 4×4×4 k-mesh for the density and further k-points of its own for the field's response): 17 s on 16 vCPUs (Intel Xeon)."]}}